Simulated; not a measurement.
{"formula": "BaRh(BO3)2", "space_group": "R-3", "property": "relaxed structure and formation energy", "method": {"name": "r²SCAN", "program": "dft", "known_error": "On oxides and halides in our tests, it missed measured formation enthalpies by 0.07 eV per atom and volumes by 1% on average. Its competing phases and elements may have used any of our builds. Put on one zero, their energies agreed within 0.13 meV per atom in nine of ten, but about one magnetic run in fifty ended in another state."}, "notes": ["A learned potential took the relaxation's first steps, and DFT finished it. No distortion of lower symmetry was looked for, except any that an order of spins or orbitals brings, so the crystal may be unstable against one.", "The hull is built from a list of measured and predicted phases of these elements, in the same method. Most of those were relaxed by a learned potential and then loosely by DFT, which in a few left the potential's cell as it was.", "In our tests the cohesive energies of 22 transition metals missed by 0.4 eV per atom on average, and a compound carries its elements' errors in proportion.", "The formation energy is relative to bcc Ba, fcc Rh, α-rhombohedral B and O₂ molecules.", "Our list of phases has no other structure of this formula, so none was compared.", "Its gap is called direct or indirect in the zone of the magnetic cell, which is twice as large as the crystal's primitive cell and folds its bands.", "The calculation leaves out spin–orbit coupling, which is strong on Rh, and can change or remove the moments, and with them the order and any gap.", "r²SCAN can choose the wrong magnetic order, or give one to a crystal that really has none."], "caution": "Some of these results are doubtful; see the notes after them.", "structure": {"cell": {"a": 4.943, "c": 17.58}, "sites": [["Ba", "3a", 0, 0, 0], ["Rh", "3b", 0, 0, 0.5], ["B", "6c", 0, 0, 0.2264], ["O", "18f", 0.0306, 0.4253, 0.899]], "relaxed_in": "r²SCAN", "before_relaxation": {"source": "a calculated one from the Alexandria database", "space_group": "R-3", "cell": {"a": 5.018, "c": 17.665}, "sites": [["Ba", "3a", 0, 0, 0], ["Rh", "3b", 0, 0, 0.5], ["B", "6c", 0, 0, 0.2266], ["O", "18f", 0.0326, 0.4269, 0.8992]]}}, "values": {"formation_energy_eV_per_atom": -2.225, "energy_above_hull_meV_per_atom": 94, "cohesive_energy_eV_per_atom": 5.92, "band_gap_eV": 0.16, "gap_is_direct": false, "least_direct_gap_eV": 0.3, "density_g_per_cm3": 4.79, "volume_Å3_per_atom": 12.4, "magnetic_order": "antiferromagnetic", "kind_of_order_is_decided_in_this_method": true, "net_moment_μB_per_formula_unit": 0.0, "dimensions_of_bonding": 3, "is_polar": false, "nearest_neighbours_Å": {"B–O": 1.37, "Rh–O": 1.99, "Ba–O": 2.7}, "neighbours": {"Ba": "6 O at 2.70 Å [BaO₆ octahedron, angles 81 to 99°; 6 more O at 3.42 Å]", "Rh": "6 O at 1.99 Å [RhO₆ octahedron]", "B": "3 O at 1.37 Å", "O": "1 B at 1.37 Å, 1 Rh at 1.99 Å (B–O–Rh 128°) and 1 Ba at 2.70 Å"}, "lowest_mixture_of_other_formulas": [{"formula": "BaB2O4", "space_group": "P2_1/c", "share_of_atoms": 0.7, "formation_energy_eV_per_atom": -2.903, "structure_is_from": "our own calculations"}, {"formula": "RhO2", "space_group": "P4_2/mnm", "share_of_atoms": 0.3, "formation_energy_eV_per_atom": -0.956, "structure_is_from": "the Materials Project"}], "energy_above_that_mixture_meV_per_atom": 94}, "notes_on_the_results": {"notes": ["Through its 6 O, Ba shares corners with 6 Rh and 6 B. Through its 6 O, Rh shares corners with 6 Ba and 6 B. Through its 3 O, B shares corners with 3 Ba and 3 Rh.", "The BaB₂O₄ in the mixture lies 8 meV per atom below a measured form, which is in space group R3c (COD 2015570).", "The starting structure's symmetry leaves electrons in a partly filled degenerate level, so strains that split it were tried too, and led to this state.", "A distortion to a lower symmetry strains the crystal by up to 2.3% and shifts atoms by up to 0.07 Å, which is averaged out in the structure that is given. Before that averaging, Rh has 6 O (2 at 1.95, 2 at 1.99 and 2 at 2.03 Å).", "Without a U, the gap in r²SCAN of a compound with moments on an open d shell can be several times too narrow."]}, "run_times": {"relaxation_and_ground_state": ["The learned potential PET-MAD, first guess at the structure, which DFT may not use (10 atoms): 15 s on 4 vCPUs (AMD EPYC).", "r²SCAN single point, 6 runs (10 atoms): from 8 s (245 k-points, light settings) to 15 s (256 k-points, spin-polarised, light settings) on 4 vCPUs (AMD EPYC), summing to 68 s.", "r²SCAN single point, 17 runs (spin-polarised): from 7 s (10 atoms, 196 k-points, light settings) to 50 s (20 atoms, 400 k-points) on 16 vCPUs (AMD EPYC), summing to 5.6 min.", "r²SCAN relaxation, 5 runs (spin-polarised): from 14 s (10 atoms, 320 k-points, 7 steps) to 67 s (20 atoms, 168 k-points, 11 steps) on 16 vCPUs (AMD EPYC), summing to 3.5 min.", "r²SCAN single point with band energies, 3 runs (20 atoms, 400 k-points, spin-polarised): from 38 s (bands at 15 k-points) to 82 s (bands at 286 k-points) on 16 vCPUs (AMD EPYC), summing to 2.7 min.", "Together these used 3.2 vCPU-hours."]}}